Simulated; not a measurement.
{"title": "Diffusion of Cd through MoP, by P vacancies", "series": ["Cd in conducting borides, oxides and phosphides, on a non-metal's site", "Guests in MoP, on the P site"], "method": "Plane-wave PAW DFT in our DFT code, in a neutral periodic cell of the ideal crystal, of fixed size, at 0 K, with no zero-point energy or spin–orbit coupling. The learned potential PET-OMat-S 1.0 proposed starting structures, and gives none of the values. r²SCAN relaxed them with quicker settings: a 2×2×2 k-mesh, a smearing of 0.2 eV, coarser grids, larger cores for a host's late metals, and plane waves that fade out around 390 eV. r²SCAN's energies are single points at those structures, on a 5×5×5 mesh (interpolated from a coarser one) with that cutoff at 450 eV and a search for lower electronic and magnetic states, and are extrapolated from a smearing of 0.1 eV to none. PBEsol, RPBE and optB86b-vdW gave single points on the coarse mesh, with spin only where r²SCAN has moments and with those structures stretched to each one's own lattice, and take r²SCAN's correction for the mesh.", "search": "The potential found 16 forms and tried 68 paths between them. r²SCAN then made 15 relaxations, screened the saddles that could matter by single points, and made 6 climbing-image elastic bands, from bent starts. No saddle's vibrations were calculated. The search allows one vacancy, within 5.8 Å of the guest, and at most one host atom on a wrong site, so it leaves out clusters of vacancies. This is diffusion through the perfect lattice, while in a real film grain boundaries are often much faster.", "definitions": "The migration barrier is the highest saddle of the lowest path found on which the guest can travel without end, over the defect's lowest form. The pair has to travel as a whole, so the vacancy must also get round the guest, or leave it and come back. A binding energy is positive where the two attract. The activation energies are the highest saddle over the lone guest on its site, with and without the cost of making the vacancy, and hold at low temperature while few guests are paired. But where a vacancy costs less than the binding energy, most guests on these sites are paired in equilibrium, so the one with equilibrium vacancies counts from the pair, and equals the migration barrier. Clusters aren't allowed for. A guest that prefers another sort of site has to pay that difference too. A removed host atom goes to a reservoir at either of two limits. Each is where the host meets that pure element (body-centred cubic Mo; black P) or, if that comes first, where the other element's vacancies cost nothing. Each method has its own limits, which are named as in r²SCAN. These are outer bounds, which ignore antisites, the host's other compounds and any that the guest would form. A relaxation volume is by how much the defect would swell the crystal at a fixed shape (which the bulk modulus also assumes), and directions are on the conventional cell's three axes.", "known_errors": "Against measurements, the main method's activation energies with equilibrium vacancies, taken at a pure element's chemical potential or midway between the two and not at these records' narrower limits, were 51% off on average (2.25 eV, and at worst 101% too high, for Mo in MoSi₂) for 10 cases in TiC, ZrC, NbC, NiAl, MoSi₂, TiSi₂, CoSi₂ and TiN, and 9 were too high. That misses our mark for the values. The other functionals erred alike. The cell's size and the search's limits explain a part. The rest, which wasn't tested, is probably that real samples are off stoichiometry, and diffuse by clusters of defects or along boundaries. So diffusion in a real film may be many decades faster. The barrier wasn't checked apart from the other terms. In tests, a final mesh 1.6 times as dense moved 9 barriers by 0.01 eV on average (0.4% of their size, and 0.03 eV at most), and 21 vacancies' formation energies by 0.03 eV on average (1.4% of their size, and 0.13 eV at most). Cells of twice the size moved 14 barriers by 0.09 eV on average (3.0% of their size, and 0.39 eV at most), and 12 vacancies' formation energies by 0.07 eV on average (2.3% of their size, and 0.29 eV at most). VASP in our DFT code's place moved 7 barriers by 0.01 eV on average (0.3% of their size, and 0.02 eV at most), and 4 vacancies' formation energies by 0.01 eV on average (0.3% of their size, and 0.02 eV at most). The search can miss a lower path or form. Of 53 routes that a test searched again, twice as hard and with other potentials, 4 ended with a saddle or a resting form over 0.1 eV lower, and 2 with one that much higher, by up to 23% of the barrier. Binding energies are less sure in proportion. The denser mesh moved 7 of them by 0.03 eV on average (9% of their size, and 0.06 eV at most), and the larger cells moved 10 by 0.04 eV (10%, and 0.14 eV at most).", "host": {"name": "MoP", "structure": "WC type", "space_group": "P-6m2 (187)", "r²SCAN lattice constants, Å": [3.236, 3.236, 3.181], "r²SCAN bulk modulus, GPa": 233, "supercell": "128 sites, at least 12.73 Å from their images", "formation energy, eV per atom": {"r²SCAN": -0.71, "PBEsol": -0.76, "RPBE": -0.63, "optB86b-vdW": -0.69}, "r²SCAN mean Bader charges, e": {"Mo": 0.81, "P": -0.81}, "r²SCAN chemical potentials, in eV from the pure elements'": {"Mo-rich": {"Mo": 0.0, "P": -1.41}, "P-rich": {"Mo": -1.41, "P": 0.0}}}, "values": {"migration barrier, eV": {"r²SCAN": 1.85, "PBEsol": 1.81, "RPBE": 1.71, "optB86b-vdW": 1.81}, "vacancy's formation energy, eV": {"against pure P": {"r²SCAN": 3.21, "PBEsol": 3.21, "RPBE": 2.8, "optB86b-vdW": 3.13}, "Mo-rich": {"r²SCAN": 1.79, "PBEsol": 1.69, "RPBE": 1.54, "optB86b-vdW": 1.76}, "P-rich": {"r²SCAN": 3.21, "PBEsol": 3.21, "RPBE": 2.8, "optB86b-vdW": 3.13}}, "activation energy with equilibrium vacancies, eV": {"Mo-rich": {"r²SCAN": 3.58, "PBEsol": 3.45, "RPBE": 3.19, "optB86b-vdW": 3.52}, "P-rich": {"r²SCAN": 4.99, "PBEsol": 4.97, "RPBE": 4.45, "optB86b-vdW": 4.89}}, "binding energy of the lowest pair, eV": {"r²SCAN": 0.07, "PBEsol": 0.05, "RPBE": 0.07, "optB86b-vdW": 0.06}, "activation energy at a fixed concentration of vacancies, eV": {"r²SCAN": 1.78, "PBEsol": 1.76, "RPBE": 1.65, "optB86b-vdW": 1.76}, "r²SCAN binding energy of a pair 5.6 Å apart, eV": 0.07, "the path's highest hop that moves the guest": {"in which": "the guest moves 3.06 Å", "its top over the lowest pair, eV": {"r²SCAN": 1.71, "PBEsol": 1.75, "RPBE": 1.63, "optB86b-vdW": 1.71}}, "directions": "That barrier is for travel within the (0 0 1) plane or any equivalent. A vacancy that goes further than 5.8 Å from the guest wasn't tried, and might open more directions at that barrier.", "migration barrier in all three dimensions (an upper bound), eV": {"r²SCAN": 4.32, "PBEsol": 4.63, "RPBE": 4.08, "optB86b-vdW": 4.39}, "agreement": "r²SCAN, PBEsol, RPBE and optB86b-vdW put the migration barrier from 1.71 to 1.85 eV, a spread of 8% of r²SCAN's value."}, "rates": {"about": "Each is log₁₀ of a rate in s⁻¹, as ν exp(−E/kT) with that functional's energy. ν is 9.7 THz, the frequency in a sine-shaped well of the limiting hop's r²SCAN height, length and mass. That leaves out the entropy and the number of equivalent hops, which can add two or more decades, and an error of 0.1 eV is 0.75 decades at 400 °C.", "one pair's passages over the highest saddle": {"100 °C": {"r²SCAN": -12.0, "PBEsol": -11.5, "RPBE": -10.2, "optB86b-vdW": -11.5}, "400 °C": {"r²SCAN": -0.9, "PBEsol": -0.6, "RPBE": 0.2, "optB86b-vdW": -0.6}, "800 °C": {"r²SCAN": 4.3, "PBEsol": 4.5, "RPBE": 4.9, "optB86b-vdW": 4.5}}}, "the lowest form, in r²SCAN": {"form": "The guest is on a site of P, 0.02 Å from its centre. Empty site: P (5.6 Å from the guest).", "guest's nearest atoms' distances, Å": {"Mo": [2.62, 2.62, 2.62, 2.62, 2.62, 2.62], "P": [3.11, 3.11, 3.22, 3.23, 3.25, 3.26, 3.26, 3.27]}, "guest's Bader charge, e": -0.13, "guest's Bader volume, Å³": 16.0, "guest's moment, μB": 0.0, "relaxation volume, Å³": 2.9, "atoms around the guest (x y z from it, Å)": "Mo 1.74 1.01 1.67; Mo 1.74 1.01 -1.67; Mo -0.03 -2.02 1.67; Mo -0.03 -2.02 -1.67; Mo -1.76 0.99 1.67; Mo -1.76 0.99 -1.67; P -0.01 0.00 -3.11; P -0.01 0.00 3.11; P 1.58 -2.81 0.00; P -1.64 2.78 0.00; P 3.25 0.05 0.00; P 1.67 2.80 0.00; P -1.63 -2.83 0.00; P -3.27 0.01 0.00"}, "the highest saddle, in r²SCAN": {"on a hop in which": "an atom of P moves 1.74 Å", "that atom's nearest atoms' distances, Å": {"Mo": [2.29, 2.29, 2.36, 2.36, 2.94, 2.94], "P": [2.44]}, "guest's nearest atoms' distances, Å": {"Mo": [2.61, 2.61, 2.61, 2.61, 2.63, 2.63], "P": [3.14, 3.14, 3.18, 3.23, 3.27, 3.28, 3.29]}, "guest's Bader charge, e": -0.14, "guest's Bader volume, Å³": 16.4, "guest's moment, μB": 0.0, "relaxation volume, Å³": 5.5, "atoms around the guest (x y z from it, Å)": "Mo 1.67 1.06 -1.71; Mo 1.67 1.06 1.71; Mo -0.06 -2.01 1.67; Mo -0.06 -2.01 -1.67; Mo -1.78 0.99 1.67; Mo -1.78 0.99 -1.67; P -0.07 -0.02 3.13; P -0.07 -0.02 -3.13; P 1.58 -2.76 0.00; P 1.49 2.87 0.00; P -1.71 2.79 0.00; P -1.67 -2.82 0.00; P -3.29 0.02 0.00"}, "path": {"about": "Energies here are r²SCAN's with the quicker settings, over form A, which is the lowest with the final ones. These hops can be repeated without end, and each round advances the guest by 2.8 Å along [1 2 0] on average.", "forms": {"A": {"energy, eV": 0.0, "form": "The guest is on a site of P, 0.02 Å from its centre. Empty site: P (5.6 Å from the guest)."}, "B": {"energy, eV": 1.6, "form": "The guest is on a site of P, 0.09 Å from its centre. Empty or shared sites: P (3.1 Å from the guest), P (5.5 Å from the guest). An atom of P (3.8 Å from the guest) lies off the sites, 2.3 Å from an atom of P."}, "C": {"energy, eV": 0.05, "form": "The guest is on a site of P, 0.09 Å from its centre. Empty site: P (3.1 Å from the guest)."}, "D": {"energy, eV": 1.35, "form": "The guest is on a site of P, 0.3 Å from its centre. Empty or shared sites: P (3.5 Å from the guest), P (3.5 Å from the guest). An atom of P (2.4 Å from the guest) lies off the sites, 2.32 Å from an atom of Mo."}}, "hops": [{"from": "A", "to": "B", "in which": "an atom of P moves 1.74 Å", "top, eV": 1.83}, {"from": "B", "to": "C", "in which": "an atom of P moves 1.64 Å", "top, eV": 1.81}, {"from": "C", "to": "D", "in which": "an atom of P moves 1.7 Å", "top, eV": 1.63}, {"from": "D", "to": "C", "in which": "an atom of P moves 1.7 Å", "top, eV": 1.63}, {"from": "C", "to": "C", "in which": "the guest moves 3.06 Å", "top, eV": 1.65}, {"from": "C", "to": "B", "in which": "an atom of P moves 1.64 Å", "top, eV": 1.81}, {"from": "B", "to": "A", "in which": "an atom of P moves 1.74 Å", "top, eV": 1.83}]}, "run_times": ["r²SCAN relaxation of the perfect supercell, in our DFT code (128 atoms): 72 s on 16 vCPUs (AMD EPYC).", "r²SCAN single points at the full cutoff, on the fine mesh with a search for lower electronic states, and on the coarse mesh, in our DFT code (128 atoms): 1,116 s on 16 vCPUs (Intel Xeon).", "single points in PBEsol, RPBE, optB86b-vdW, in our DFT code, 2 runs (127 to 128 atoms): 131 to 181 s each on 8 vCPUs (AMD EPYC).", "relaxations of a reference crystal or molecule in each functional, in our DFT code, 8 runs (1 to 8 atoms): 5 to 62 s each on 8 vCPUs (AMD EPYC, Intel Xeon 6975P-C, Intel Xeon Platinum 8488C).", "a search for forms and paths with the learned potential PET-OMat-S 1.0, which only proposes structures (127 atoms): 373 s on 8 vCPUs (Intel Xeon).", "a stretch of the search for the lowest path, which is many r²SCAN relaxations and elastic bands, in our DFT code (127 atoms): 167 s on one H100.", "r²SCAN single points at the full cutoff, on the fine mesh with a search for lower electronic states, and on the coarse mesh, in our DFT code, 9 runs (127 to 128 atoms): 35 to 61 s each on one H100.", "single points in PBEsol, RPBE, optB86b-vdW, in our DFT code, 2 runs (127 to 128 atoms): 11 to 43 s each on one H100.", "a search for single sites' forms with the learned potential PET-OMat-S 1.0, which only proposes structures, 2 runs (127 to 128 atoms): 55 to 295 s each on 4 vCPUs (AMD EPYC).", "r²SCAN relaxations of one site, in our DFT code, 2 runs (127 to 128 atoms): 125 to 143 s each on 8 vCPUs (AMD EPYC, AMD EPYC 9755).", "r²SCAN single points at the full cutoff, on the fine mesh with a search for lower electronic states, and on the coarse mesh, in our DFT code (127 atoms): 394 s on 32 vCPUs (AMD EPYC)."]}